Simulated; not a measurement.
{"formula": "ZnTi(BO3)2", "space_group": "P2_1/c", "property": "point defect", "of": {"defect": "F on O's site", "site": ["O", "4e", 0.0642, 0.6735, 0.904]}, "method": {"name": "HSE06 supercell at one k-point, with the atoms held where r²SCAN left them after a search in PBEsol, and corrected for its size", "program": "VASP 6.6.1, with our DFT code for the band gap and the permittivities, and pydefect 0.10.1 for the correction"}, "notes": ["Charges from +1 to −1 were calculated, in a supercell of 120 atoms whose images lie 10.5 Å apart. There, at one mean-value k-point, away from Γ, VASP relaxed nine defect structures with PBEsol, and then, with r²SCAN, the best at each charge that the defect held. A relaxation stops, often at its first step in the second functional, once it is predicted to gain under 4 meV more in the first or 8 meV in the second, and that gain is counted. One that runs out of steps may have up to 50 meV left. The size correction (after Kumagai and Oba) uses a static permittivity of 17 to 26 by axis. Of three sites it is on the one that is lowest at a charge of +1, by 0.01 and 0.08 eV in PBEsol. Its other charges were started only there, and on another site its levels may differ.", "Only the nearest neighbours are listed, so longer bonds may be left out.", "In such a compound of Ti, HSE06's gap may be too wide as well as too narrow, and the levels' depths err with it.", "The remaining notes are on the crystal's structure and ground state.", "In a wide-gap oxide of Ti, V, Nb, Ta, Mo or W, the gap in r²SCAN is typically 0 to 15% below the measured edge of absorption, by our tests."], "caution": "Some of these results are doubtful; see the notes after them.", "structure": {"cell": {"a": 4.433, "b": 5.65, "c": 8.614, "beta": 119.54}, "sites": [["Zn", "2a", 0, 0, 0], ["Ti", "2d", 0.5, 0, 0.5], ["B", "4e", 0.2483, 0.1294, 0.7472], ["O", "4e", 0.0642, 0.6735, 0.904], ["O", "4e", 0.2742, 0.1959, 0.9081], ["O", "4e", 0.4766, 0.5385, 0.7628]], "relaxed_in": "r²SCAN", "starting_structure": "a calculated one from the Open Quantum Materials Database"}, "values": {"host_band_gap_eV": 4.38, "stable_charges": [1, 0], "further_charges_may_be_stable": true, "transition_levels": [{"charges": "+1/0", "above_valence_band_eV": 3.4, "below_conduction_band_eV": 0.99}]}, "ground_state": {"method": "r²SCAN", "program": "our DFT code", "energy_above_hull_meV_per_atom": 72, "magnetic_order": "none"}, "notes_on_the_results": {"notes": ["VASP then ran HSE06 on three of the defect's structures and on the perfect cell, with the atoms held. Those are the states that were stable in r²SCAN or might become so, and the hybrid hasn't tested any other charge. The valence-band top is the perfect cell's highest level, moved by r²SCAN's step from its k-point to the true top, and the gap of 4.4 eV is HSE06's by our DFT code.", "As the Fermi level rises through the gap, the defect's charge goes from +1 to 0. (+1/0) lies 3.40 eV above the valence-band top and 0.99 eV below the conduction-band bottom. No negative state was found to be stable in the gap (but no starting structure put a second electron into the first one's distortion).", "Counting from the valence-band top, the study from r²SCAN's energies, in the same gap, has (+1/0) at 3.35 eV. That study's energy at a charge of 0 isn't plain r²SCAN's, whose self-interaction tends to spread a carrier. The trapped electron's energy is taken from its orbital, as calculated in the same structure without that carrier.", "At a charge of +1, it has 1 B at 1.43 Å and 1 Ti at 2.21 Å, where O had 1 B at 1.38 Å and 1 Ti at 1.95 Å. At a charge of 0, with one unpaired electron and 96% of the atoms' spin on one Ti, it has 1 B at 1.45 Å and 1 Ti at 2.20 Å, where O had 1 B at 1.38 Å and 1 Ti at 1.95 Å.", "With self-interaction taken out, the study in r²SCAN traps an electron 1.03 eV from the conduction-band bottom, at a charge of 0. Methods can differ by half an eV or more on such a carrier, even on one structure.", "At a charge of −1 the extra electrons spread widely from each of the search's usual starting structures that settled in PBEsol, whose conduction band lies too low. So two distorted starting structures were relaxed again at a k-point where that band lies 0.05 eV higher. None gave a settled structure with those electrons localised in the gap. A DX centre isn't ruled out."], "on_the_method": {"known_error": "Twenty donors' levels were 0.13 eV from measured ones on average, but the eight deeper than 0.1 eV were 0.3 off and the worst 1.2."}}, "run_times": {"this_property": ["Our DFT code, r²SCAN single point (20 atoms, 48 k-points): 5 s on 4 vCPUs (AMD EPYC).", "Our DFT code, HSE06 single point with band energies (20 atoms, 36 k-points, bands at 5 k-points): 2.6 min on 16 vCPUs (Intel Xeon).", "Our DFT code, r²SCAN single point with band energies (20 atoms, 96 k-points, bands at 4 k-points): 15 s on 4 vCPUs (Intel Xeon).", "Our DFT code, r²SCAN DFPT Γ-point phonons, permittivity and Born charges with their ground state (20 atoms, 48 k-points, further k-points of its own for the field's response): 46 s on 16 vCPUs (Intel Xeon).", "pydefect, finite-size charge corrections, 13 runs: 2 to 6 s each on 4 vCPUs (AMD EPYC), summing to 35 s.", "Its runs, timed or not, include those on the perfect crystal, and the semilocal search for the defect's structures."]}}